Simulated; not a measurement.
{"formula": "CsP7", "space_group": "Pbcm", "property": "effective masses", "method": {"name": "r²SCAN+rVV10 without spin–orbit coupling or phonons, as the bare bands' conductivity masses, averaged over each edge's carriers at 300 K", "program": "The DFT code and BoltzTraP2 26.3.1", "known_error": "In our tests against HSE06 with spin–orbit coupling, r²SCAN's mean masses were 8% off for the electrons of 12 semiconductors and 13% off for the holes of nine, which were mostly too light."}, "notes": ["A carrier's mass is the harmonic mean over directions.", "The distance to the next band is the least at one k-point, among the states within 0.1 eV of the edge.", "Coordinates of k are in the reciprocal axes of the conventional cell.", "The remaining notes are on the crystal's structure and ground state.", "The gap in r²SCAN+rVV10 is typically 20 to 30% too narrow, by our tests."], "values": {"electron_mass_mₑ": 2.1, "electron_masses_by_direction_mₑ": {"along a": 1.5, "along c": 2.4, "along b": 2.8}, "electron_density_of_states_mass_mₑ": 2.9, "effective_density_of_conduction_states_at_300_K_per_cm3": 1.2e+20, "conduction_bottom_at": "near k = (0, 0, 0.2)", "distance_to_the_next_conduction_band_eV": 0.0, "hole_mass_mₑ": 0.84, "hole_masses_by_direction_mₑ": {"along c": 0.44, "along b": 1.1, "along a": 2.6}, "hole_density_of_states_mass_mₑ": 0.99, "effective_density_of_valence_states_at_300_K_per_cm3": 2.5e+19, "valence_top_at": "Γ", "distance_to_the_next_valence_band_eV": 0.11}, "structure": {"cell": {"a": 9.086, "b": 9.469, "c": 9.708}, "sites": [["Cs", "4c", 0.2132, 0.25, 0], ["P", "4d", 0.0836, 0.686, 0.25], ["P", "4d", 0.2516, 0.5283, 0.25], ["P", "4d", 0.4419, 0.6624, 0.25], ["P", "8e", 0.1646, 0.6242, 0.6348], ["P", "8e", 0.3964, 0.6772, 0.5898]], "relaxed_in": "r²SCAN+rVV10", "starting_structure": "a calculated one from the Materials Project"}, "ground_state": {"method": "r²SCAN+rVV10", "program": "dft", "energy_above_hull_meV_per_atom": 0, "magnetic_order": "none"}, "notes_on_the_results": {"notes": ["The conduction band comes within 0.02 eV of its bottom at Γ too."]}, "run_times": {"this_property": ["r²SCAN+rVV10 single point with band energies, 7 runs (32 atoms, 3×3×3 k-mesh): from 7 s (bands at 1 k-point) to 59 s (bands at 320 k-points) on 16 vCPUs (AMD EPYC), summing to 4.4 min.", "BoltzTraP2, band interpolation and Boltzmann transport (32 atoms, 6 bands, 433 irreducible k-points): 5 s on 4 vCPUs (AMD EPYC).", "Together these used 71 vCPU-minutes."]}}